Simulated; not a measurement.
{"title": "Self-diffusion of Al in Ta₂AlC, by Al vacancies", "series": ["Guests in Ta₂AlC, on the Al site"], "method": "Plane-wave PAW DFT in our DFT code, in a neutral periodic cell of the ideal crystal, of fixed size, at 0 K, with no zero-point energy or spin–orbit coupling. The learned potential PET-OMat-S 1.0 proposed starting structures, and gives none of the values. r²SCAN relaxed them with quicker settings: a 2×2×2 k-mesh, a smearing of 0.2 eV, coarser grids, larger cores for a host's late metals, and plane waves that fade out around 390 eV. r²SCAN's energies are single points at those structures, on a 6×6×5 mesh (interpolated from a coarser one) with that cutoff at 390 eV and a search for lower electronic and magnetic states, and are extrapolated from a smearing of 0.1 eV to none. PBEsol, RPBE and optB86b-vdW gave single points on the coarse mesh, with spin only where r²SCAN has moments and with those structures stretched to each one's own lattice, and take r²SCAN's correction for the mesh. HSE06 did likewise at r²SCAN's lattice, for r²SCAN's lowest form and highest saddle alone, though a hybrid on so coarse a mesh is unreliable in a conductor. Tantalum has 13 valence electrons.", "search": "The potential found 10 forms and tried 40 paths between them. r²SCAN then made 9 relaxations, screened the saddles that could matter by single points, and made 5 climbing-image elastic bands, from bent starts. No saddle's vibrations were calculated. The search allows one vacancy, within 6.1 Å of the guest, and at most one host atom on a wrong site, so it leaves out clusters of vacancies. This is diffusion through the perfect lattice, while in a real film grain boundaries are often much faster.", "definitions": "The guest is one marked atom of the host's. The migration barrier is the highest saddle of the lowest path found on which the guest can travel without end, over the defect's lowest form. The activation energy also has the cost of making the vacancy. A removed host atom joins its own pure element (body-centred cubic Ta; face-centred cubic Al; diamond), so energies for different sites aren't for one equilibrium. A relaxation volume is by how much the defect would swell the crystal at a fixed shape (which the bulk modulus also assumes), and directions are on the conventional cell's three axes.", "known_errors": "Against measurements, the main method's activation energies with equilibrium vacancies, taken at a pure element's chemical potential or midway between the two and not at these records' narrower limits, were 51% off on average (2.25 eV, and at worst 101% too high, for Mo in MoSi₂) for 10 cases in TiC, ZrC, NbC, NiAl, MoSi₂, TiSi₂, CoSi₂ and TiN, and 9 were too high. That misses our mark for the values. The other functionals erred alike. The cell's size and the search's limits explain a part. The rest, which wasn't tested, is probably that real samples are off stoichiometry, and diffuse by clusters of defects or along boundaries. So diffusion in a real film may be many decades faster. The barrier wasn't checked apart from the other terms. In tests, a final mesh 1.6 times as dense moved 9 barriers by 0.01 eV on average (0.4% of their size, and 0.03 eV at most), and 21 vacancies' formation energies by 0.03 eV on average (1.4% of their size, and 0.13 eV at most). Cells of twice the size moved 14 barriers by 0.09 eV on average (3.0% of their size, and 0.39 eV at most), and 12 vacancies' formation energies by 0.07 eV on average (2.3% of their size, and 0.29 eV at most). VASP in our DFT code's place moved 7 barriers by 0.01 eV on average (0.3% of their size, and 0.02 eV at most), and 4 vacancies' formation energies by 0.01 eV on average (0.3% of their size, and 0.02 eV at most). The search can miss a lower path or form. Of 53 routes that a test searched again, twice as hard and with other potentials, 4 ended with a saddle or a resting form over 0.1 eV lower, and 2 with one that much higher, by up to 23% of the barrier. ", "host": {"name": "Ta₂AlC", "structure": "layered MAX phase", "space_group": "P6_3/mmc (194)", "r²SCAN lattice constants, Å": [3.076, 3.076, 13.93], "r²SCAN bulk modulus, GPa": 205, "supercell": "128 sites, at least 12.3 Å from their images", "formation energy, eV per atom": {"r²SCAN": -0.62, "PBEsol": -0.58, "RPBE": -0.56, "optB86b-vdW": -0.57}}, "values": {"migration barrier, eV": {"r²SCAN": 0.67, "PBEsol": 0.69, "RPBE": 0.64, "optB86b-vdW": 0.65, "HSE06": 0.68}, "vacancy's formation energy, eV": {"against pure Al": {"r²SCAN": 2.94, "PBEsol": 3.01, "RPBE": 2.71, "optB86b-vdW": 2.91}}, "activation energy with equilibrium vacancies, eV": {"against pure Al": {"r²SCAN": 3.6, "PBEsol": 3.69, "RPBE": 3.35, "optB86b-vdW": 3.57}}, "directions": "That barrier is for travel within the (0 0 1) plane or any equivalent. No way in all three dimensions was established. A vacancy that goes further than 6.1 Å from the guest wasn't tried, and might open more directions at that barrier.", "agreement": "r²SCAN, PBEsol, RPBE and optB86b-vdW put the migration barrier from 0.64 to 0.69 eV, a spread of 7% of r²SCAN's value."}, "rates": {"about": "Each is log₁₀ of a rate in s⁻¹, as ν exp(−E/kT) with that functional's energy. ν is 3.8 THz, the frequency in a sine-shaped well of the limiting hop's r²SCAN height, length and mass. That leaves out the entropy and the number of equivalent hops, which can add two or more decades, and an error of 0.1 eV is 0.75 decades at 400 °C.", "one vacancy's passages over the highest saddle": {"100 °C": {"r²SCAN": 3.6, "PBEsol": 3.3, "RPBE": 3.9, "optB86b-vdW": 3.8}, "400 °C": {"r²SCAN": 7.6, "PBEsol": 7.4, "RPBE": 7.8, "optB86b-vdW": 7.7}, "800 °C": {"r²SCAN": 9.4, "PBEsol": 9.4, "RPBE": 9.6, "optB86b-vdW": 9.5}}}, "the lowest form, in r²SCAN": {"form": "The guest is on a site of Al, 0.08 Å from its centre. Empty site: Al (3.0 Å from the guest).", "guest's nearest atoms' distances, Å": {"Ta": [2.8, 2.8, 2.85, 2.85, 2.89, 2.89], "Al": [2.96, 3.02, 3.1, 3.12, 3.16]}, "guest's moment, μB": 0.0, "relaxation volume, Å³": -1.0, "atoms around the guest (x y z from it, Å)": "Ta 1.48 0.82 2.23; Ta 1.48 0.82 -2.23; Ta -1.59 0.82 -2.22; Ta -1.59 0.82 2.22; Ta -0.06 -1.85 -2.22; Ta -0.06 -1.85 2.22; Al 2.96 0.00 0.00; Al -1.51 2.61 0.00; Al 1.48 -2.72 0.00; Al -3.12 -0.06 0.00; Al -1.60 -2.72 0.00"}, "the highest saddle, in r²SCAN": {"on a hop in which": "an atom of Al moves 2.91 Å", "that atom's nearest atoms' distances, Å": {"Al": [2.56, 2.88], "Ta": [2.65, 2.65, 3.01, 3.01, 3.01, 3.01]}, "guest's nearest atoms' distances, Å": {"Al": [2.56, 2.9, 2.9, 3.08, 3.08], "Ta": [2.73, 2.73, 2.9, 2.9, 2.9, 2.9]}, "guest's moment, μB": 0.0, "relaxation volume, Å³": 0.9, "atoms around the guest (x y z from it, Å)": "Al 0.00 2.56 0.00; Ta 0.00 -1.56 -2.24; Ta 0.00 -1.55 2.24; Ta 1.51 1.15 -2.19; Ta -1.51 1.15 -2.19; Ta 1.51 1.15 2.19; Ta -1.51 1.15 2.19; Al -1.56 -2.45 0.00; Al 1.56 -2.45 0.00; Al 3.07 0.29 0.00; Al -3.07 0.29 0.00"}, "path": {"about": "Energies here are r²SCAN's with the quicker settings, over form A, which is the lowest with the final ones. These hops can be repeated without end, and each round advances the guest by 2.66 Å along [1 -1 0] on average.", "forms": {"A": {"energy, eV": 0.0, "form": "The guest is on a site of Al, 0.08 Å from its centre. Empty site: Al (3.0 Å from the guest)."}, "B": {"energy, eV": 0.0, "form": "The guest is on a site of Al, 0.02 Å from its centre. Empty site: Al (5.3 Å from the guest)."}}, "hops": [{"from": "A", "to": "B", "in which": "an atom of Al moves 2.91 Å", "top, eV": 0.67}, {"from": "B", "to": "A", "in which": "an atom of Al moves 2.91 Å", "top, eV": 0.67}, {"from": "A", "to": "A", "in which": "the guest moves 2.91 Å", "top, eV": 0.67}, {"from": "A", "to": "A", "in which": "an atom of Al moves 2.91 Å", "top, eV": 0.67}]}, "run_times": ["r²SCAN relaxation of the perfect supercell, in our DFT code (128 atoms): 80 s on 16 vCPUs (AMD EPYC).", "r²SCAN single points at the full cutoff, on the fine mesh with a search for lower electronic states, and on the coarse mesh, in our DFT code, 7 runs (127 to 128 atoms): 430 to 525 s each on 32 vCPUs (AMD EPYC).", "single points in PBEsol, RPBE, optB86b-vdW, in our DFT code, 3 runs (127 to 128 atoms): 179 to 847 s each on 8 vCPUs (AMD EPYC, Intel Xeon).", "relaxations of a reference crystal or molecule in each functional, in our DFT code, 8 runs (1 to 8 atoms): 4 to 43 s each on 8 vCPUs (AMD EPYC).", "a search for forms and paths with the learned potential PET-OMat-S 1.0, which only proposes structures (127 atoms): 453 s on 8 vCPUs (Intel Xeon).", "a stretch of the search for the lowest path, which is many r²SCAN relaxations and elastic bands, in our DFT code (127 atoms): 1,922 s on 16 vCPUs (AMD EPYC).", "single points in HSE06, in our DFT code (127 atoms): 49 s on one H200.", "a search for single sites' forms with the learned potential PET-OMat-S 1.0, which only proposes structures (127 atoms): 206 s on 4 vCPUs (AMD EPYC).", "r²SCAN relaxations of one site, in our DFT code (127 atoms): 257 s on 8 vCPUs (AMD EPYC)."]}